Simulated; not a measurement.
{"formula": "La3WO7", "space_group": "P2_1/m", "property": "surface energy and band edges", "of": {"face": "(1 2 -1)", "terminations": ["O, with O at 0.58 Å and O at 0.83 Å beneath it as cut", "O, with O at 0.25 Å and O at 0.45 Å beneath it as cut"]}, "method": {"name": "r²SCAN+U (U = 3 eV on W) on a slab, with HSE06 for the band edges that are marked so", "program": "dft", "known_error": "Magnets with a gap are untested, and on ten faces of other crystals ionisation energies were on average 0.8 eV too low in r²SCAN and 0.4 eV off in HSE06, and up to 1.7 and 1.1 too low. No slab in those tests had a U."}, "notes": ["Those differ slightly, which adds to the error of any difference between the runs, and can by itself fail a check.", "The slab was started in the crystal's magnetic order, and no other was tried at the face.", "The moments are sizes, for each element's outermost atoms, however deep those lie. Each is within a sphere whose radius is about 0.4 of its atom's shortest bond, so a change in that bond at the face changes the value by that alone.", "The cut breaks 13.6 La–O (2.43 to 2.73 Å) and 1.9 W–O (2.01 Å) bonds per nm², for the two new faces together.", "The slab's two sides differ, so its energy and stress are their means, and any pair of numbers is in the order of the terminations.", "The slab is bare and stoichiometric. A learned potential (PET-OMat) chose its cut and starting positions, from which r²SCAN+U relaxed it, with its middle held. A reconstruction may have been missed.", "The values leave out spin–orbit coupling.", "The remaining notes are on the crystal's structure and ground state.", "The gap in r²SCAN+U may be too narrow, but a U on Mo or W can also open a gap in a crystal that is really a metal.", "The magnetic orders were compared without spin–orbit coupling, which is strong on W, and can change which is lowest.", "r²SCAN+U can choose the wrong magnetic order, or give one to a crystal that really has none.", "A U can give moments to a compound with one d electron that really has none, as it does the metal SrVO₃, and VO₂, whose ions really pair.", "With a U, an order of the d orbitals can distort a crystal far more than it really does."], "caution": "Some of these results are doubtful; see the notes after them.", "structure": {"cell": {"a": 6.674, "b": 7.773, "c": 6.779, "beta": 111.59}, "sites": [["La", "2a", 0, 0, 0], ["La", "2e", 0.0828, 0.25, 0.5278], ["La", "2e", 0.5269, 0.25, 0.0772], ["W", "2d", 0.5, 0, 0.5], ["O", "2e", 0.1501, 0.25, 0.8885], ["O", "2e", 0.4281, 0.25, 0.4345], ["O", "2e", 0.9023, 0.25, 0.1631], ["O", "4f", 0.2007, 0.538, 0.4503], ["O", "4f", 0.4269, 0.5329, 0.1839]], "relaxed_in": "r²SCAN+U (U = 3 eV on W)", "starting_structure": "a calculated one from the Alexandria database", "slab": {"atoms": 132, "thickness_A": 19.1, "surface_cell": {"a": 7.56, "b": 13.57, "gamma": 89.2}}}, "values": {"mean_surface_energy_J_per_m2": 0.85, "ionisation_energy_eV": [3.99, 3.68], "electron_affinity_eV": [2.49, 2.18], "ionisation_energy_hse06_eV": [3.68, 3.4], "electron_affinity_hse06_eV": [2.36, 2.08], "mean_tensile_surface_stress_averaged_over_directions_N_per_m": 0.8, "outer_atoms_move_out_from_slab_middle_A": [{"O": -0.25}, {"O": -0.09}], "moment_within_spheres_of_topmost_atoms_μB": [{"W": 0.0}, {"W": {"least": 0, "greatest": 0.58}}], "their_moment_within_spheres_in_the_crystal_μB": [{"W": 0.41}, {"W": 0.41}]}, "ground_state": {"method": "r²SCAN+U", "program": "dft", "energy_above_hull_meV_per_atom": 10, "magnetic_order": "antiferromagnetic"}, "notes_on_the_results": {"notes": ["In HSE06 the crystal and the slab may have their open shells in different states, so its band edges are less sure.", "In the slab's middle, the orbitals that have a U started from the crystal's own filling. Near its faces they went on from a thinner slab's, which had started from that too. The free atoms were slightly shaken. Some or all of the outer W ions ended in another filling than the crystal's. The outer ions' other fillings weren't searched, and one may lie lower.", "Another cut of this face gives 0.83 J/m².", "The remaining notes are on the crystal's structure and ground state.", "The crystal's relaxation began in space group Cmcm with 22 atoms in the primitive cell, and didn't keep that symmetry.", "The lowest calculated mixture of competing phases rests on the fitted energy of W, with which that metal's compounds are usually off by 0.1 eV for each of its atoms, and seldom by over 0.3. Alloys and other metal-rich compounds of W are left out in r²SCAN+U, and one of them might lower the mixture."]}, "run_times": {"this_property": ["The learned potential PET-OMat, first guess at the structure, which DFT may not use (22 atoms): 15 s on 4 vCPUs (Intel Xeon).", "The learned potential PET-OMat, screening and relaxations of candidate slabs, 3 runs (at most 96 atoms): from 4.6 min (1 face) to 13 min (13 faces) on 16 vCPUs (AMD EPYC), summing to 23 min.", "r²SCAN+U single point, 18 runs (spin-polarised): from 12 s (22 atoms, 36 k-points) to 5.7 min (132 atoms, 6 k-points, cell with vacuum) on 16 vCPUs (AMD EPYC), summing to 32 min.", "r²SCAN+U relaxation in a fixed cell, 11 runs (spin-polarised): from 37 s (22 atoms, 36 k-points, 6 steps) to 15 min (132 atoms, 6 k-points, cell with vacuum, 9 steps) on 16 vCPUs, summing to 61 min.", "r²SCAN+U single point with band energies, 5 runs (spin-polarised): from 10 s (22 atoms, 3×3×3 k-mesh, bands at 1 k-point) to 13 min (132 atoms, 6 k-points, bands at 17 k-points, cell with vacuum) on 16 vCPUs (AMD EPYC), summing to 28 min.", "HSE06 single point with band energies (22 atoms, 3×3×3 k-mesh, bands at 6 k-points, spin-polarised): 67 s on 16 vCPUs (AMD EPYC).", "PBEsol+U single point, 2 runs (22 atoms, 8 k-points, spin-polarised): 13 s each on 4 vCPUs (AMD EPYC).", "PBEsol+U search for the lowest filling of the orbitals (22 atoms, 8 k-points, spin-polarised, light settings): 89 s on 4 vCPUs (AMD EPYC).", "HSE06 single point with band energies (22 atoms, 3×3×3 k-mesh, bands at 7 k-points, spin-polarised): 8.6 min on 16 vCPUs (AMD EPYC).", "HSE06 single point, 2 runs (88 atoms, 2 k-points, spin-polarised, cell with vacuum): 54 to 68 min each on 32 vCPUs (AMD EPYC).", "HSE06 single point (44 atoms, 4 k-points, spin-polarised, cell with vacuum): 31 min on 16 vCPUs (AMD EPYC).", "HSE06 single point, with its SCF unconverged, 2 runs (44 atoms, 4 k-points, spin-polarised, cell with vacuum): 9.4 to 19 min each on 16 vCPUs (AMD EPYC).", "Together these used 122 vCPU-hours.", "These runs were for 4 cuts of its faces together."]}}